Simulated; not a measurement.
{"formula": "Zr2NiGeSi", "space_group": "C2/m", "property": "electric field gradients and quadrupole couplings", "method": {"name": "r²SCAN", "program": "our DFT code", "known_error": "In our tests on 74 crystals, 83 quadrupole couplings of various elements lay typically 10% from the measured ones, and within 25% four times in five, though small ones can be far off."}, "notes": ["The gradients are for atoms at rest. Vzz is the tensor's principal value of largest size. A coupling is the size of eQVzz/h, for the isotope's tabulated quadrupole moment Q (Stone, IAEA, INDC(NDS)-0833, 2021). A site's number counts its element's sites in the structure's order.", "The gradient at Ni is less sure than the known error says. In our repeats of gradients over 0.3 × 10²¹ V/m² that passed our other checks, our DFT code's and VASP's sizes differed by over a quarter at 17 of 48 sites of Ni and 12 of 44 of Ir, against 4% of all others.", "At Zr1, Zr2, Ni and Si, a coarser mesh of k-points may change the gradient by up to a quarter, or by 0.04 × 10²¹ V/m² where it is small."], "caution": "Some of these results are doubtful; see the notes after them.", "structure": {"cell": {"a": 9.855, "b": 3.923, "c": 9.591, "beta": 117.42}, "sites": [["Zr", "4i", 0.0037, 0, 0.1784], ["Zr", "4i", 0.1881, 0, 0.6021], ["Ni", "4i", 0.2884, 0, 0.1593], ["Ge", "4i", 0.3487, 0, 0.9367], ["Si", "4i", 0.4791, 0, 0.6164]], "relaxed_in": "r²SCAN", "starting_structure": "a calculated one, made by putting other elements into a structure from the Materials Project or the Crystallography Open Database and relaxing it with the learned potential PET-OMat"}, "values": {"sites": {"Zr1": {"Vzz_1e21_V_per_m2": -2.5, "asymmetry": 0.16, "isotope": "91Zr", "quadrupole_coupling_size_MHz": 10.6, "highest_NQR_line_MHz": 3.18}, "Zr2": {"Vzz_1e21_V_per_m2": 3.02, "asymmetry": 0.32, "isotope": "91Zr", "quadrupole_coupling_size_MHz": 12.9, "highest_NQR_line_MHz": 3.79}, "Ni": {"Vzz_1e21_V_per_m2": 1.7, "asymmetry": 0.94, "isotope": "61Ni", "quadrupole_coupling_size_MHz": 6.65, "highest_NQR_line_MHz": 3.79}, "Ge": {"Vzz_1e21_V_per_m2": 10.4, "asymmetry": 0.26, "Vzz_axis": "along a", "isotope": "73Ge", "quadrupole_coupling_size_MHz": 49.2, "highest_NQR_line_MHz": 8.16}, "Si": {"Vzz_1e21_V_per_m2": 2.26, "asymmetry": 0.06}}}, "ground_state": {"method": "r²SCAN", "program": "our DFT code", "energy_above_hull_meV_per_atom": 27, "magnetic_order": "none"}, "notes_on_the_results": {"notes": ["By Löwdin's projections, Ge's p orbital along the axis of Vzz holds 0.94 electrons, and the two across it 1.13 each on average. These counts move charge from anions to cations, so they compare only between sites with like neighbours, and to about 0.03 electron. In our tests an imbalance of under 0.2 electron followed the gradient poorly.", "Where the asymmetry is near 1, Vzz's sign and axis say little.", "The remaining notes are on the crystal's structure and ground state.", "Another structure of this formula, one built by analogy with a form of Lu₂NiGeSi, in space group C2/m too but with its atoms arranged differently, lies 27 meV per atom below the crystal."]}, "run_times": {"this_property": ["Our DFT code, r²SCAN single point with electric field gradients, 2 runs (10 atoms): 21 s (1,200 k-points) and 52 s (2,688 k-points) on 16 vCPUs.", "Our DFT code, r²SCAN single point (10 atoms, 540 k-points): 13 s on 16 vCPUs (AMD EPYC).", "Together these used 23 vCPU-minutes."]}}